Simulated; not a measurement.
{"formula": "La2ZnRuO6", "space_group": "R-3", "property": "Bader charges", "method": {"name": "r²SCAN, with Bader's analysis of the density", "program": "our DFT code", "known_error": "In our tests on over 100 crystals, our DFT code's and VASP's mean charges of an element differed by 0.01 e in the median, and by about 0.3 e at most, in perchlorates, where our DFT code's match a calculation with all the electrons."}, "notes": ["A Bader charge is not an oxidation state: in a salt it's usually smaller, and in an alloy it also counts how the atoms share the space.", "Our own script averages the atoms' charges, and gives any maximum of the density on a bond between two like atoms of a non-metal or metalloid to those atoms.", "The remaining notes are on the crystal's structure and ground state.", "r²SCAN can choose the wrong magnetic order, or give one to a crystal that really has none."], "caution": "The crystal's structure or ground state is in some doubt; see the notes after the results.", "structure": {"cell": {"a": 5.707, "c": 13.172}, "sites": [["La", "6c", 0, 0, 0.2519], ["Zn", "3a", 0, 0, 0], ["Ru", "3b", 0, 0, 0.5], ["O", "18f", 0.0057, 0.4224, 0.2482]], "relaxed_in": "r²SCAN", "starting_structure": "a calculated one from the Alexandria database"}, "values": {"mean_charges_e": {"La": 2.15, "Zn": 1.39, "Ru": 1.79, "O": -1.25}, "mean_basin_volumes_Å3": {"La": 17.6, "Zn": 8.1, "Ru": 10.3, "O": 11.7}}, "ground_state": {"method": "r²SCAN", "program": "our DFT code", "energy_above_hull_meV_per_atom": 11, "magnetic_order": "ferromagnetic"}, "notes_on_the_results": {"notes": ["The remaining notes are on the crystal's structure and ground state.", "Without a U, the gap in r²SCAN of a compound with moments on an open d shell can be several times too narrow.", "The ground state leaves out spin–orbit coupling, which is strong on Ru, and can change or remove the moments, and with them the order and any gap."]}, "run_times": {"this_property": ["Our DFT code, r²SCAN single point with Bader charges (10 atoms, 8×8×8 k-mesh, spin-polarised): 18 s on 16 vCPUs (AMD EPYC)."]}}